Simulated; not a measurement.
{"formula": "C8H16N6O6S2", "space_group": "P-1", "property": "refractive index and optical absorption", "method": {"name": "r²SCAN+rVV10 by independent particles, moved to HSE06's gap, without excitons, local fields, phonons or spin–orbit coupling", "program": "dft", "known_error": "In our tests on three crystals of molecules or rare-gas atoms the refractive index was 6 to 9% too high, partly because their relaxed cells are denser than the measured ones."}, "notes": ["Local fields, which are strong in a molecule or a molecular ion, would lower the index most along its bonds, and can halve the birefringence, though they hardly changed a carbonate's.", "The onsets rest on HSE06's gap, which is too narrow in such crystals, and leave out excitons, which lower a real edge and so take back much of that error, or reverse it. In our two tests, that gap lay 0.3 and 0.4 eV above the measured edge of absorption.", "Coordinates of k are in the reciprocal axes of the conventional cell.", "The remaining notes are on the crystal's structure and ground state.", "In a crystal of molecules, the gap in r²SCAN+rVV10 was typically 35 to 45% narrower than by G₀W₀ in our tests."], "structure": {"cell": {"a": 6.752, "b": 6.916, "c": 7.837, "alpha": 84.89, "beta": 71.75, "gamma": 85.64}, "sites": [["C", "2i", 0.0655, 0.1056, 0.1111], ["C", "2i", 0.1306, 0.851, 0.9096], ["C", "2i", 0.1969, 0.9573, 0.0216], ["C", "2i", 0.408, 0.3098, 0.6667], ["H", "2i", 0.0999, 0.3909, 0.7817], ["H", "2i", 0.152, 0.2708, 0.5895], ["H", "2i", 0.2313, 0.734, 0.8407], ["H", "2i", 0.3, 0.7676, 0.4975], ["H", "2i", 0.3493, 0.9258, 0.0382], ["H", "2i", 0.3673, 0.4147, 0.9115], ["H", "2i", 0.3752, 0.603, 0.2251], ["H", "2i", 0.4906, 0.2033, 0.4207], ["O", "2i", 0.0052, 0.7475, 0.5784], ["O", "2i", 0.1667, 0.4472, 0.1474], ["O", "2i", 0.3558, 0.1695, 0.2492], ["N", "2i", 0.2046, 0.3114, 0.6883], ["N", "2i", 0.4557, 0.7579, 0.4804], ["N", "2i", 0.473, 0.3734, 0.795], ["S", "2i", 0.1527, 0.2525, 0.2442]], "relaxed_in": "r²SCAN+rVV10", "starting_structure": "a measured one from the Crystallography Open Database"}, "values": {"refractive_index_at_long_wavelengths": 1.69, "electronic_permittivity": 2.84, "refractive_index_at_589_nm": 1.71, "refractive_index_at_589_nm_by_polarisation": {"at 42° from b": 1.55, "at 33° from a": 1.77, "at 34° from c": 1.81}, "birefringence_at_long_wavelengths": 0.234, "birefringence_at_589_nm": 0.259, "abbe_number": 34, "onset_of_direct_absorption_at_1_per_μm_eV": 5.35, "onset_above_band_gap_eV": 0.02, "onset_of_direct_absorption_at_10_per_μm_eV": 5.35, "direct_absorption_at_589_nm_per_μm": 0, "efficiency_of_an_ideal_solar_cell_0.5_μm_thick_by_direct_absorption_percent": 0.0}, "ground_state": {"method": "r²SCAN+rVV10", "program": "dft", "energy_above_hull_meV_per_atom": 109, "magnetic_order": "none"}, "notes_on_the_results": {"notes": ["Every transition is moved up by 0.89 eV, which makes the least direct gap 5.35 eV, as in HSE06. That is also its band gap, to within 0.02 eV.", "The transition across r²SCAN+rVV10's least direct gap, at a point near k = (0.5, −0.05, 0.2), is allowed: its Kane energy 2|p|²/m is 1.15 eV, as a mean over polarisations.", "Some polarisation reaches 1 per μm at 5.35 eV, and at 5.66 eV all of them do, a spread of 0.32 eV. The first polarisation lies at 43° from c and the last at 50° from c, 88° apart.", "Up to 12 eV, the mean ε₂, smoothed by 0.1 eV, has peaks of 3.1 at 5.5 eV, 2.8 at 6.1 eV, 3.6 at 7.6 eV and 2.5 at 11.3 eV."]}, "run_times": {"this_property": ["HSE06 single point with band energies (38 atoms, 18 k-points, bands at 7 k-points): 20 s on 16 vCPUs (AMD EPYC).", "r²SCAN+rVV10 single point with independent-particle optics (38 atoms, 48 k-points, 151 bands, k·p interpolation between the k-points): 30 s on 16 vCPUs (AMD EPYC).", "r²SCAN+rVV10 single point with independent-particle optics (38 atoms, 48 k-points, 1 k-point for the optics, 56 empty bands): 17 s on 16 vCPUs (AMD EPYC).", "Together these used 18 vCPU-minutes."]}}